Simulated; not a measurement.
{"formula": "RbLu(SeO3)2", "space_group": "P6_3mc", "property": "electric field gradients and quadrupole couplings", "method": {"name": "r²SCAN", "program": "dft", "known_error": "In our tests on 74 crystals, 83 quadrupole couplings of various elements lay typically 10% from the measured ones, and within 25% four times in five, though small ones can be far off."}, "notes": ["The gradients are for atoms at rest. Vzz is the tensor's principal value of largest size. A coupling is the size of eQVzz/h, for the isotope's tabulated quadrupole moment Q (Stone, IAEA, INDC(NDS)-0833, 2021). A site's number counts its element's sites in the structure's order.", "Spin–orbit coupling is left out, which can move the gradients at and beside Lu. In our tests it moved some heavy elements' by next to nothing, and Bi's in Bi₂Se₃ by over half.", "The remaining notes are on the crystal's structure and ground state.", "The gap in r²SCAN is typically 20 to 30% too narrow, by our tests."], "structure": {"cell": {"a": 5.765, "c": 12.327}, "sites": [["Rb", "2b", "1/3", "2/3", 0], ["Lu", "2b", "1/3", "2/3", 0.3094], ["Se", "2a", 0, 0, 0.3512], ["Se", "2b", "1/3", "2/3", 0.65], ["O", "6c", 0.1523, 0.8477, 0.4142], ["O", "6c", 0.4862, 0.5138, 0.7096]], "relaxed_in": "r²SCAN", "starting_structure": "a guess, made by putting other elements into another crystal's structure, and relaxing or resizing it with learned potentials"}, "values": {"sites": {"Rb": {"Vzz_1e21_V_per_m2": 2.4, "asymmetry": 0.0, "Vzz_axis": "along c", "isotope": "87Rb", "quadrupole_coupling_size_MHz": 7.76, "highest_NQR_line_MHz": 3.88}, "Lu": {"Vzz_1e21_V_per_m2": 8.43, "asymmetry": 0.0, "isotope": "175Lu", "quadrupole_coupling_size_MHz": 712, "highest_NQR_line_MHz": 153}, "Se1": {"Vzz_1e21_V_per_m2": -34.7, "asymmetry": 0.0}, "Se2": {"Vzz_1e21_V_per_m2": -36.2, "asymmetry": 0.0}, "O1": {"Vzz_1e21_V_per_m2": 13.5, "asymmetry": 0.02, "isotope": "17O", "quadrupole_coupling_size_MHz": 8.39, "highest_NQR_line_MHz": 2.52}, "O2": {"Vzz_1e21_V_per_m2": 13.5, "asymmetry": 0.03, "isotope": "17O", "quadrupole_coupling_size_MHz": 8.35, "highest_NQR_line_MHz": 2.5}}}, "ground_state": {"method": "r²SCAN", "program": "dft", "energy_above_hull_meV_per_atom": 0, "magnetic_order": "none"}, "run_times": {"this_property": ["r²SCAN single point with electric field gradients (20 atoms, 147 k-points): 42 s on 4 vCPUs (Intel Xeon)."]}}